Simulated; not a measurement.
{"series": "A metal's adatom takes a ligand from the terrace and desorbs (the metal and its face: Ta on Ta(110); the element that it takes: F; its other ligands, which are O atoms: 1; the atoms of that element on the cell's terrace: 4)", "what_changes": "the atoms of that element that it already has", "about": "These values are gathered from the members' own records, and the series may have further members that aren't given here. A pair of members is compared in the methods that have both. The methods disagree on it if two put it in opposite orders, each by more than any stated margin, and it's otherwise too close to tell if one is within that margin. Signs are counted likewise. A percentage is null where the mean size is within the margin. Agreement between methods doesn't show that they're right.", "quantities": [{"quantity": "the barrier to the ligand's uptake, from the lowest earlier minimum, in eV", "methods_and_checks": ["Plane-wave PAW DFT on slabs in the DFT code, with no zero-point terms. A learned potential proposed the structures, r²SCAN+rVV10 converged them, and any other method is a single point on those. This sort of step hasn't been checked against measurements. In a related check of 14 measured bonds of H, O, Cl and I atoms to metals, r²SCAN+rVV10 overbound by a mean 12% (28% in the four with a halogen), where RPBE erred by 5%. RPBE has no dispersion term, so can put a state that dispersion binds, as it does a large adsorbed molecule, far too high. The methods' agreement is therefore also counted without it. Each member's path starts from just one arrangement. So a difference of several tenths of an eV, or as much as a barrier itself, may only reflect the side from which the ligand comes, or a missed path."], "members": [{"member": "0", "note": "Its own record lists a doubt. It counts from a form of the surface 0.28 eV below the prepared one. Its path ends 0.53 eV above the lowest adsorbed product found.", "r²SCAN+rVV10": 0.64, "rev-vdW-DF2": 0.5, "RPBE": 0.56}, {"member": "1", "note": "Its own record lists a doubt. It counts from a form of the surface 0.11 eV below the prepared one. The barrier counts from before a move of 2.1 Å to the path's start, whose own saddle wasn't located. Its path ends 0.74 eV above the lowest adsorbed product found. ", "r²SCAN+rVV10": 1.03, "rev-vdW-DF2": 0.95, "RPBE": 1.03}, {"member": "2", "note": "Its own record lists a doubt. It counts from a form of the surface 0.41 eV below the prepared one. Its path ends 0.37 eV above the lowest adsorbed product found.", "r²SCAN+rVV10": 0.88, "rev-vdW-DF2": 0.75, "RPBE": 0.69}], "agreement": {"margin": 0.03, "all methods but RPBE": {"on_each_member's_sign": {"agree": 3, "disagree": 0}, "on_each_pair's_order": {"agree": 3, "disagree": 0}}, "all methods": {"on_each_member's_sign": {"agree": 3, "disagree": 0}, "on_each_pair's_order": {"agree": 3, "disagree": 0}}, "rev-vdW-DF2 against r²SCAN+rVV10": {"on_each_member's_sign": {"agree": 3, "disagree": 0}, "on_each_pair's_order": {"agree": 3, "disagree": 0}, "mean_difference": -0.117, "mean_absolute_difference_as_percent_of_the_mean_size": 13.7, "mean_absolute_difference_in_changes_between_members_as_percent_of_their_mean_size": 15.4}, "RPBE against r²SCAN+rVV10": {"on_each_member's_sign": {"agree": 3, "disagree": 0}, "on_each_pair's_order": {"agree": 3, "disagree": 0}, "mean_difference": -0.09, "mean_absolute_difference_as_percent_of_the_mean_size": 10.6, "mean_absolute_difference_in_changes_between_members_as_percent_of_their_mean_size": 48.7}}}, {"quantity": "the reaction energy of the ligand's uptake, to the lowest adsorbed product found, in eV", "methods_and_checks": ["Plane-wave PAW DFT on slabs in the DFT code, with no zero-point terms. A learned potential proposed the structures, r²SCAN+rVV10 converged them, and any other method is a single point on those. This sort of step hasn't been checked against measurements. In a related check of 14 measured bonds of H, O, Cl and I atoms to metals, r²SCAN+rVV10 overbound by a mean 12% (28% in the four with a halogen), where RPBE erred by 5%. RPBE has no dispersion term, so can put a state that dispersion binds, as it does a large adsorbed molecule, far too high. The methods' agreement is therefore also counted without it."], "members": [{"member": "0", "note": "Its own record lists a doubt. It counts from a form of the surface 0.28 eV below the prepared one.", "r²SCAN+rVV10": -0.39, "rev-vdW-DF2": -0.54, "RPBE": -0.84}, {"member": "1", "note": "Its own record lists a doubt. It counts from a form of the surface 0.11 eV below the prepared one.", "r²SCAN+rVV10": 0.26, "rev-vdW-DF2": 0.14, "RPBE": -0.01}, {"member": "2", "note": "Its own record lists a doubt. It counts from a form of the surface 0.41 eV below the prepared one.", "r²SCAN+rVV10": 0.47, "rev-vdW-DF2": 0.3, "RPBE": 0.31}], "agreement": {"margin": 0.03, "all methods but RPBE": {"on_each_member's_sign": {"agree": 3, "disagree": 0}, "on_each_pair's_order": {"agree": 3, "disagree": 0}}, "all methods": {"on_each_member's_sign": {"agree": 2, "disagree": 0, "too_close_to_tell": 1}, "on_each_pair's_order": {"agree": 3, "disagree": 0}}, "rev-vdW-DF2 against r²SCAN+rVV10": {"on_each_member's_sign": {"agree": 3, "disagree": 0}, "on_each_pair's_order": {"agree": 3, "disagree": 0}, "mean_difference": -0.147, "mean_absolute_difference_as_percent_of_the_mean_size": 39.3, "mean_absolute_difference_in_changes_between_members_as_percent_of_their_mean_size": 5.8}, "RPBE against r²SCAN+rVV10": {"on_each_member's_sign": {"agree": 2, "disagree": 0, "too_close_to_tell": 1}, "on_each_pair's_order": {"agree": 3, "disagree": 0}, "mean_difference": -0.293, "mean_absolute_difference_as_percent_of_the_mean_size": 78.6, "mean_absolute_difference_in_changes_between_members_as_percent_of_their_mean_size": 33.7}}}, {"quantity": "the desorption energy of the lowest adsorbed product found, in eV", "methods_and_checks": ["Plane-wave PAW DFT on slabs in the DFT code, with no zero-point terms. A learned potential proposed the structures, r²SCAN+rVV10 converged them, and any other method is a single point on those. This sort of step hasn't been checked against measurements. In a related check of 14 measured bonds of H, O, Cl and I atoms to metals, r²SCAN+rVV10 overbound by a mean 12% (28% in the four with a halogen), where RPBE erred by 5%. RPBE has no dispersion term, so can put a state that dispersion binds, as it does a large adsorbed molecule, far too high. The methods' agreement is therefore also counted without it."], "members": [{"member": "0", "note": "Its own record lists a doubt.", "r²SCAN+rVV10": 6.25, "rev-vdW-DF2": 5.74, "RPBE": 4.92}, {"member": "1", "note": "Its own record lists a doubt.", "r²SCAN+rVV10": 5.0, "rev-vdW-DF2": 4.46, "RPBE": 3.45}, {"member": "2", "note": "Its own record lists a doubt.", "r²SCAN+rVV10": 3.86, "rev-vdW-DF2": 3.23, "RPBE": 2.01}], "agreement": {"margin": 0.03, "all methods but RPBE": {"on_each_member's_sign": {"agree": 3, "disagree": 0}, "on_each_pair's_order": {"agree": 3, "disagree": 0}}, "all methods": {"on_each_member's_sign": {"agree": 3, "disagree": 0}, "on_each_pair's_order": {"agree": 3, "disagree": 0}}, "rev-vdW-DF2 against r²SCAN+rVV10": {"on_each_member's_sign": {"agree": 3, "disagree": 0}, "on_each_pair's_order": {"agree": 3, "disagree": 0}, "mean_difference": -0.56, "mean_absolute_difference_as_percent_of_the_mean_size": 11.1, "mean_absolute_difference_in_changes_between_members_as_percent_of_their_mean_size": 5.0}, "RPBE against r²SCAN+rVV10": {"on_each_member's_sign": {"agree": 3, "disagree": 0}, "on_each_pair's_order": {"agree": 3, "disagree": 0}, "mean_difference": -1.58, "mean_absolute_difference_as_percent_of_the_mean_size": 31.3, "mean_absolute_difference_in_changes_between_members_as_percent_of_their_mean_size": 21.8}}}, {"quantity": "the reaction energy, to the product in the gas, in eV", "methods_and_checks": ["Plane-wave PAW DFT on slabs in the DFT code, with no zero-point terms. A learned potential proposed the structures, r²SCAN+rVV10 converged them, and any other method is a single point on those. This sort of step hasn't been checked against measurements. In a related check of 14 measured bonds of H, O, Cl and I atoms to metals, r²SCAN+rVV10 overbound by a mean 12% (28% in the four with a halogen), where RPBE erred by 5%. RPBE has no dispersion term, so can put a state that dispersion binds, as it does a large adsorbed molecule, far too high. The methods' agreement is therefore also counted without it."], "members": [{"member": "0", "note": "Its own record lists a doubt. It counts from a form of the surface 0.28 eV below the prepared one.", "r²SCAN+rVV10": 5.86, "rev-vdW-DF2": 5.2, "RPBE": 4.09}, {"member": "1", "note": "Its own record lists a doubt. It counts from a form of the surface 0.11 eV below the prepared one.", "r²SCAN+rVV10": 5.25, "rev-vdW-DF2": 4.6, "RPBE": 3.45}, {"member": "2", "note": "Its own record lists a doubt. It counts from a form of the surface 0.41 eV below the prepared one.", "r²SCAN+rVV10": 4.33, "rev-vdW-DF2": 3.53, "RPBE": 2.32}], "agreement": {"margin": 0.03, "all methods but RPBE": {"on_each_member's_sign": {"agree": 3, "disagree": 0}, "on_each_pair's_order": {"agree": 3, "disagree": 0}}, "all methods": {"on_each_member's_sign": {"agree": 3, "disagree": 0}, "on_each_pair's_order": {"agree": 3, "disagree": 0}}, "rev-vdW-DF2 against r²SCAN+rVV10": {"on_each_member's_sign": {"agree": 3, "disagree": 0}, "on_each_pair's_order": {"agree": 3, "disagree": 0}, "mean_difference": -0.703, "mean_absolute_difference_as_percent_of_the_mean_size": 13.7, "mean_absolute_difference_in_changes_between_members_as_percent_of_their_mean_size": 9.8}, "RPBE against r²SCAN+rVV10": {"on_each_member's_sign": {"agree": 3, "disagree": 0}, "on_each_pair's_order": {"agree": 3, "disagree": 0}, "mean_difference": -1.86, "mean_absolute_difference_as_percent_of_the_mean_size": 36.1, "mean_absolute_difference_in_changes_between_members_as_percent_of_their_mean_size": 15.7}}}]}